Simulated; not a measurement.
{"formula": "Y3AgO6", "space_group": "P-1", "property": "relaxed structure and formation energy", "method": {"name": "r²SCAN", "program": "dft", "known_error": "On oxides and halides in our tests, it missed measured formation enthalpies by 0.07 eV per atom and volumes by 1% on average. Its competing phases and elements may have used any of our builds. Put on one zero, their energies agreed within 0.13 meV per atom in nine of ten, but about one magnetic run in fifty ended in another state."}, "notes": ["A learned potential took the relaxation's first steps, and DFT finished it. No distortion of lower symmetry was looked for, except any that an order of spins or orbitals brings, so the crystal may be unstable against one.", "The hull is built from a list of measured and predicted phases of these elements, in the same method. Most of those were relaxed by a learned potential and then loosely by DFT, which in a few left the potential's cell as it was.", "In our tests the cohesive energies of 22 transition metals missed by 0.4 eV per atom on average, and a compound carries its elements' errors in proportion.", "A label such as Y1 counts that element's sites, in the structure's order.", "The formation energy is relative to fcc Ag, hcp Y (ferromagnetic in r²SCAN, unlike the real metal; the moments lower that metal by about 40 meV per Y atom) and O₂ molecules.", "Our list of phases has no other structure of this formula, so none was compared.", "In our tests on oxides and fluorides of Cu or Ag that is beyond divalent, the gap in r²SCAN was typically 45 to 65% narrower than HSE06's, which may itself be too wide."], "values": {"formation_energy_eV_per_atom": -2.956, "energy_above_hull_meV_per_atom": 0, "cohesive_energy_eV_per_atom": 6.18, "band_gap_eV": 1.43, "gap_is_direct": false, "least_direct_gap_eV": 1.55, "density_g_per_cm3": 5.79, "volume_Å3_per_atom": 13.49, "magnetic_order": "none", "dimensions_of_bonding": 3, "is_polar": false, "nearest_neighbours_Å": {"Ag–O": 1.99, "Y–O": 2.21}, "neighbours": {"Ag": "4 O (2 at 1.99 and 2 at 2.02 Å) [AgO₄ square, angles 86 to 94°]", "Y1": "6 O (2 at 2.27, 2 at 2.28 and 2 at 2.29 Å)", "Y2": "7 O at 2.21 to 2.49 Å", "O1": "1 Ag at 1.99 Å and 3 Y (1 at 2.27, 1 at 2.32 and 1 at 2.34 Å)", "O2": "1 Ag at 2.02 Å and 3 Y (1 at 2.32, 1 at 2.34 and 1 at 2.49 Å)", "O3": "4 Y at 2.21 to 2.33 Å"}, "shortest_distances_of_other_pairs_Å": {"Ag–Y": 3.19, "Ag–Ag": 3.56, "Y–Y": 3.56}, "lowest_mixture_of_other_formulas": [{"formula": "Y2O3", "space_group": "Ia-3", "share_of_atoms": 0.625, "formation_energy_eV_per_atom": -3.871, "structure_is_from": "the Materials Project"}, {"formula": "YAg2O4", "space_group": "C2/c", "share_of_atoms": 0.35, "formation_energy_eV_per_atom": -1.505, "structure_is_by_analogy": true}, {"formula": "O2", "space_group": "C2/m", "share_of_atoms": 0.025, "formation_energy_eV_per_atom": -0.028, "structure_is_from": "the Materials Project"}], "energy_above_that_mixture_meV_per_atom": -9}, "structure": {"cell": {"a": 3.565, "b": 5.534, "c": 7.016, "alpha": 90.11, "beta": 102.85, "gamma": 91.29}, "sites": [["Ag", "1a", 0, 0, 0], ["Y", "1b", 0, 0, 0.5], ["Y", "2i", 0.3862, 0.4685, 0.2351], ["O", "2i", 0.1296, 0.8002, 0.7879], ["O", "2i", 0.1662, 0.3134, 0.8935], ["O", "2i", 0.4773, 0.7436, 0.4714]], "relaxed_in": "r²SCAN", "before_relaxation": {"source": "a guess, made by putting other elements into another crystal's structure, and relaxing or resizing it with learned potentials", "space_group": "P-1", "cell": {"a": 3.571, "b": 5.529, "c": 6.999, "alpha": 90.21, "beta": 102.91, "gamma": 91.26}, "sites": [["Ag", "1a", 0, 0, 0], ["Y", "1b", 0, 0, 0.5], ["Y", "2i", 0.3853, 0.4692, 0.2363], ["O", "2i", 0.1301, 0.7986, 0.7895], ["O", "2i", 0.1668, 0.3119, 0.8921], ["O", "2i", 0.4778, 0.7443, 0.4724]]}}, "notes_on_the_results": {"notes": ["Through its 4 O, Ag shares edges with 2 Y, and corners with 8 Y. Through its 6 O, Y1 shares edges with 6 Y, and corners with 2 Ag and 4 Y (Y–O–Y 117 to 121°). Through its 7 O, Y2 shares edges with 1 Ag and 7 Y, and corners with 3 Ag and 2 Y.", "The relaxed crystal is itself among the listed phases, one built by analogy with a form of Sm₃AuO₆.", "No moments survive from a start with parallel spins.", "The band gap is indirect, from a point near k = (0.18, 0.02, 0.35) to the zone-boundary point k = (0, 0.5, 0). The least direct gap lies at a point near k = (0.04, 0.49, −0.02). Here k is in the reciprocal axes of the conventional cell."]}, "run_times": {"relaxation_and_ground_state": ["The learned potential PET-MAD, first guess at the structure, which DFT may not use (10 atoms): 19 s on 4 vCPUs (AMD EPYC).", "r²SCAN single point (10 atoms, 72 k-points, spin-polarised): 14 s on 4 vCPUs (AMD EPYC).", "r²SCAN single point (10 atoms, 330 k-points): 8 s on 16 vCPUs (AMD EPYC).", "r²SCAN relaxation (10 atoms, 72 k-points, 5 steps): 8 s on 16 vCPUs (AMD EPYC).", "r²SCAN single point with band energies (10 atoms, 72 k-points, bands at 198 k-points): 9 s on 16 vCPUs (AMD EPYC).", "r²SCAN single point with band energies, 2 runs (10 atoms, 72 k-points): 9 s (bands at 15 k-points) and 10 s (bands at 30 k-points) on 4 vCPUs (AMD EPYC).", "Together these used 10 vCPU-minutes."]}}